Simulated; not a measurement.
{"subject": "Segregation of N as an interstitial to the coincidence interface of NiAl(110) with Si-terminated 3C-SiC(111)", "series": ["Guests as interstitials at the coincidence interface of NiAl(110) with Si-terminated 3C-SiC(111), in which the guest changes", "N as an interstitial at the interfaces of NiAl (CsCl type), in which the other material or the faces that meet changes"], "method": "Plane-wave PAW r²SCAN, at a cutoff of 510 eV, with no spin–orbit coupling, zero-point energy or entropy. The periodic cell has 232 sites and one guest for every 1.16 nm² of the interface, 8.1 Å from its images. Its size is fixed, and its second interface, whose atoms are held, is 12.2 Å away across the NiAl. The learned potential PET-MAD proposed forms at the interface from 66 starts. r²SCAN relaxed 7 of those forms, mostly the likeliest to be lowest. The perfect crystal, in a cell of 128 sites, was searched likewise. Throughout, the perfect crystal included, the guest is an added atom. It may prefer another sort of site, which isn't compared here. A guest beside a vacancy wasn't tried, and a large one may lie lower there. Nor was it tried on the sites of the SiC or inside that, where it may lie lower. Relaxations ran to 0.015 eV/Å, looser than the program's default, on 3 k-points with a Gaussian smearing of 0.25 eV. Each energy is a single point on 22 k-points, at a smearing of 0.15 eV, with a search for lower electronic states, extrapolated to no smearing. In those the program solves a few k-points and interpolates to the rest, which isn't its default, and the search's trials take a coarser mesh. The other cells' meshes are about as dense. The other methods are such single points on r²SCAN's lowest structures, scaled to their own volume of NiAl: PBEsol (480 eV, lengths × 0.9993) and RPBE (480 eV, lengths × 1.0186). Neighbours are an element's atoms up to 1.25 times as far as its nearest. A segregation energy is a form's energy less that of the guest's lowest form in the perfect crystal, so a negative one means that the interface binds it. Whether the guest would dissolve or precipitate isn't tested.", "known_errors": "In our tests on 6 cases at interfaces, twice the area moved the lowest segregation energy by 0.04 eV on average (8% of the mean size, and at most 0.11 eV), and the change in the work of separation by 0.07 eV on average (8% of the mean size, and at most 0.18 eV). Harder searches on other potentials found a form over 0.05 eV lower, in the bulk or at the interface, in none of 20 random cases, and on the faces in 4 of 20. None of those tests had a compound wire or SiO2. An added guest in a conducting compound has many forms. ", "lab_check": "Too few measurements could be compared to pass or fail our segregation energies at interfaces. Against the only one, a loosely measured enthalpy at Al's interface with Al₂O₃, r²SCAN bound the guest too weakly, by 57% of the measured size.", "clean_interface": {"method": "r²SCAN", "surface_cells_of_wire_and_partner": [10, 14], "angle_between_their_shortest_lattice_vectors_deg": 10.9, "wire_strain_percent": 0, "partner_principal_strains_percent": [1.4, -0.6], "wire_thickness_A": 12.2, "partner_thickness_A": 10.4, "wire_atoms_in_a_full_layer": 20, "wire_atoms_added_at_the_interface": 0, "wires_outer_layers": [{"atoms": 20, "spacing_from_the_partners_first_layer_A": 2.3}], "pairs_across_the_interface": {"Al-C": {"shortest_A": 3.08}, "Al-Si": {"shortest_A": 2.46, "within_2.78_A": {"pairs_per_nm2": 5.2, "mean_A": 2.58}}, "Ni-C": {"shortest_A": 2.21, "within_2.4_A": {"pairs_per_nm2": 0.9, "mean_A": 2.21}}, "Ni-Si": {"shortest_A": 2.33, "within_2.82_A": {"pairs_per_nm2": 11.2, "mean_A": 2.45}}}, "work_of_separation_J_m2": 3.04, "work_of_adhesion_against_a_perfect_face_J_m2": 3.04, "work_of_parting_one_layer_within_the_wire_J_m2": 3.46, "found_by": "learned potentials' searches over translations and the number of the wire's formula units, with the lowest forms relaxed in r²SCAN. The orientation and termination were chosen, and the interface was kept sharp."}, "in_the_perfect_crystal": [{"form": "interstitial", "r²SCAN": {"nearest_site_of_the_clean_cell_A": 1.43, "guest_to_neighbours_A": {"Ni": [1.85, 1.85], "Al": [1.98, 1.98, 1.98, 1.98]}, "guest_Voronoi_volume_A3": 7.3, "largest_move_of_the_host_A": 0.42, "guest_Bader_charge_e": -2.29}}, {"form": "interstitial", "r²SCAN": {"nearest_site_of_the_clean_cell_A": 1.43, "guest_to_neighbours_A": {"Al": [1.79, 1.79], "Ni": [2.0, 2.0, 2.0, 2.0]}, "guest_Voronoi_volume_A3": 7.2, "largest_move_of_the_host_A": 0.35, "guest_Bader_charge_e": -1.92, "above_the_lowest_eV": 0.16}}], "at_the_interface": [{"form": "interstitial, 0.4 Å from the plane", "such_places_per_nm2": 0.86, "r²SCAN": {"nearest_site_of_the_clean_cell_A": 1.55, "guest_to_neighbours_A": {"Si": [1.71], "Al": [1.83, 1.84], "Ni": [2.0]}, "guest_Voronoi_volume_A3": 9.2, "largest_move_of_the_host_A": 0.36, "guest_Bader_charge_e": -2.25, "segregation_energy_eV": -2.93}}, {"form": "interstitial, 0.4 Å from the plane", "such_places_per_nm2": 0.86, "r²SCAN": {"nearest_site_of_the_clean_cell_A": 1.49, "guest_to_neighbours_A": {"Si": [1.72], "Al": [1.82, 1.84], "Ni": [2.11, 2.32]}, "guest_Voronoi_volume_A3": 9.1, "largest_move_of_the_host_A": 0.79, "guest_Bader_charge_e": -2.26, "segregation_energy_eV": -2.76}}, {"form": "interstitial, 0.4 Å from the plane", "such_places_per_nm2": 0.86, "r²SCAN": {"nearest_site_of_the_clean_cell_A": 1.34, "guest_to_neighbours_A": {"Si": [1.71], "Al": [1.85, 1.87], "Ni": [1.89]}, "guest_Voronoi_volume_A3": 9.4, "largest_move_of_the_host_A": 0.55, "guest_Bader_charge_e": -2.22, "segregation_energy_eV": -2.47}}, {"form": "interstitial, 0.5 Å from the plane", "such_places_per_nm2": 0.86, "r²SCAN": {"nearest_site_of_the_clean_cell_A": 1.36, "guest_to_neighbours_A": {"Si": [1.74], "Ni": [1.92, 2.01], "Al": [1.95, 2.11]}, "guest_Voronoi_volume_A3": 9.0, "largest_move_of_the_host_A": 0.58, "guest_Bader_charge_e": -2.14, "segregation_energy_eV": -2.4}}, {"form": "interstitial, 0.5 Å from the plane", "such_places_per_nm2": 0.86, "r²SCAN": {"nearest_site_of_the_clean_cell_A": 1.48, "guest_to_neighbours_A": {"Si": [1.74], "Ni": [1.94, 2.0], "Al": [2.0, 2.01]}, "guest_Voronoi_volume_A3": 8.9, "largest_move_of_the_host_A": 0.8, "guest_Bader_charge_e": -2.18, "segregation_energy_eV": -2.23}}, {"form": "interstitial, 0.4 Å from the plane", "such_places_per_nm2": 0.86, "r²SCAN": {"nearest_site_of_the_clean_cell_A": 1.55, "guest_to_neighbours_A": {"Si": [1.72], "Al": [1.8], "Ni": [1.96, 1.98]}, "guest_Voronoi_volume_A3": 9.6, "largest_move_of_the_host_A": 0.66, "guest_Bader_charge_e": -2.03, "segregation_energy_eV": -2.01}}], "lowest_form": {"segregation_energy_eV": {"r²SCAN": -2.93, "PBEsol": -2.53, "RPBE": -2.67}, "agreement": "The methods agree on the sign. In r²SCAN, PBEsol and RPBE the interface binds the guest. They span 0.40 eV, or 14% of the largest."}, "cohesion": {"method": "The cell is parted between its two materials by 13 Å of vacuum, with a dipole correction, and relaxed. The change in the work of separation is the guest's energy on the faces less that in its lowest form at the interface (Rice and Wang's measure), so a positive one strengthens it and a negative one embrittles it. This is ideal brittle parting, with no plasticity, and it matters only as far as the guest gathers there. r²SCAN relaxed 3 of the potential's forms on the faces. The two materials stay joined at the cell's second interface.", "lab_check": "This sort missed its lab check, of the sign of a guest's effect on adhesion. With the guest in the lowest form that counted on either face, r²SCAN (in some cases r²SCAN+rVV10) had the right sign in 12 of 13 cases where it lowers a measured adhesion, and in 6 of 11 where it raises one (3 of 11 before we found values on oxides' faces unsound, and stopped counting them). With the guest kept on the wire's face those were 9 of 13 and 9 of 11. Most of the measurements are loose, and a bare face can be far more reactive than a real one.", "doubts": ["Some of these results are doubtful; see the notes after them."], "with_the_guest_on_the_face_of_the_wire": {"form": "added, 0.3 Å beyond the outermost plane of the face of NiAl", "r²SCAN": {"guest_to_neighbours_A": {"Ni": [1.85, 1.85], "Al": [1.97, 1.98, 2.23]}, "largest_move_of_the_host_A": 0.4, "guest_Bader_charge_e": -2.0, "change_in_work_function_eV": -0.08, "segregation_energy_eV": -1.77}, "change_in_work_of_separation_eV_per_guest": {"r²SCAN": 1.17, "PBEsol": 0.87, "RPBE": 1.08}, "at_this_coverage": {"r²SCAN": {"J_m2": 0.16, "percent_of_the_clean_work": 5.3}}, "agreement": "The methods agree on the sign. In r²SCAN, PBEsol and RPBE it raises the work of this parting, which isn't the easiest. They span 0.30 eV, or 26% of the largest."}, "with_the_guest_on_the_face_of_the_other_material": {"form": "added, 1.0 Å beyond the outermost plane of the face of SiC", "r²SCAN": {"guest_to_neighbours_A": {"Si": [1.85, 1.86, 1.86]}, "largest_move_of_the_host_A": 0.26, "guest_Bader_charge_e": -2.14, "change_in_work_function_eV": -0.06, "segregation_energy_eV": -2.67}, "change_in_work_of_separation_eV_per_guest": {"r²SCAN": 0.26, "PBEsol": -0.4, "RPBE": -0.08}, "at_this_coverage": {"r²SCAN": {"J_m2": 0.04, "percent_of_the_clean_work": 1.2}}, "agreement": "The methods disagree on the sign. In PBEsol and RPBE it lowers the work of separation of the interface. In r²SCAN it raises the work of separation of the interface. They span 0.66 eV, or 165% of the largest."}, "notes_on_the_results": {"doubts": ["In r²SCAN, PBEsol and RPBE, on the faces, the cell without the guest is magnetic, and the guest can change its moments."]}}, "structure": {"about": "The lowest form at the interface, relaxed in r²SCAN, in Å, from the guest outwards. The interface is normal to z.", "cell": [[0.0, 8.099, 0.0], [-14.318, 0.0, 0.0], [-0.861, 0.556, 22.527]], "atoms": "N 0.00 0.00 0.00; Si -0.04 0.02 1.71; Al 1.56 0.33 -0.90; Al -1.56 0.35 -0.91; Ni 0.05 -1.83 -0.80; Ni -0.09 2.39 -0.72; C 0.32 1.77 2.20; C 1.32 -1.13 2.26; C -1.76 -0.55 2.21; Ni 0.01 0.36 -2.99; Si 0.93 -2.83 1.56; Ni -2.75 -1.81 -0.85; Si 2.03 2.35 1.46; Ni 2.96 -1.61 -0.68; Si 3.02 -0.62 1.55; Si -2.15 -2.26 1.46; Si -1.04 2.91 1.53; Si -3.12 0.59 1.63; Al 1.48 -1.68 -2.81; Al -1.35 -1.71 -2.86; Ni -2.91 2.30 -0.01; Ni 2.77 2.38 -0.84; Al -1.41 2.35 -2.82; Al 1.41 2.36 -2.84; Ni -2.77 0.24 -2.95; Ni 2.87 0.38 -2.87; Al 1.45 -3.74 -0.82; C -0.77 -3.43 2.15; Al -1.45 -3.79 -0.86; C 3.37 1.17 2.15; C -2.77 2.35 2.19; Al -4.21 0.26 -0.83; Al 4.35 0.32 -0.83; Si 0.30 1.78 4.09; Si 1.32 -1.13 4.12; Si -1.77 -0.56 4.10; Ni 0.02 -3.71 -2.83; C -0.39 -1.70 4.70; C 1.66 0.62 4.71; C -1.42 1.20 4.69; Al 1.46 0.35 -4.92; Ni 0.06 -1.68 -4.89; Al -1.38 0.35 -4.97; C 2.31 4.09 2.19; C 4.38 -1.70 2.26; C -3.84 -2.85 2.16; C -4.84 0.02 2.17; Si -0.75 -3.44 4.06; Al -4.21 -1.73 -2.87; Si 3.36 1.18 4.06; Al 4.33 -1.69 -2.78; Ni 0.03 2.40 -4.89; Ni 2.88 -3.73 -2.80; Si -2.78 2.35 4.09; Ni -2.81 -3.71 -2.92; Al -4.19 2.31 -2.74; Si 4.02 -3.42 1.62; Si 5.09 1.78 1.50; Al 4.32 2.37 -2.81; Si -4.20 3.48 1.62; Si -5.23 -1.72 1.46; Al -4.22 -3.78 -0.86; Al 4.34 -3.71 -0.82; Ni 2.90 -1.67 -4.81; Ni -5.56 -1.73 -0.85; Ni -2.79 -1.70 -4.89; C 2.69 -2.28 4.73; C 0.62 3.52 4.70; C -3.47 -1.12 4.70; Ni -2.81 2.38 -4.82; Ni -5.64 2.21 -0.65; Ni 2.89 2.38 -4.84; Ni 5.85 -1.62 -0.80; Ni 5.68 2.26 -0.79; Si 2.32 4.08 4.09; Si 4.38 -1.70 4.12; Si -3.82 -2.86 4.06; Al 1.48 -3.69 -4.86; Ni -5.59 0.28 -2.85; Al -1.37 -3.70 -4.90; Si -4.84 0.02 4.07; Si 6.06 -1.17 1.51; Ni 5.78 0.33 -2.85; Al -4.21 0.34 -4.90; Si -6.18 1.21 1.55; Al 4.32 0.35 -4.83; C 3.69 2.92 4.72; C -2.45 4.09 4.68; C 4.73 0.05 4.72; C -4.49 1.76 4.70; C 5.38 3.50 2.23; C 6.43 0.60 2.16; Si -0.39 -1.70 6.60; Si 1.66 0.62 6.60; Si -1.42 1.20 6.58; C -5.88 2.92 2.25; Ni 0.05 0.37 -7.02; Al -7.07 0.29 -0.83; C -0.05 0.06 7.20; Al -1.35 -1.65 -6.94; Al 1.50 -1.67 -6.91; Ni -5.65 -3.75 -2.81; Ni 5.78 -3.74 -2.78; Al 1.48 2.38 -6.90; Al -1.41 2.39 -6.93; Al -4.26 -3.72 -4.88; Al 4.35 -3.70 -4.82; Ni 2.91 0.38 -6.88; Si 0.63 3.52 6.59; Si 2.68 -2.28 6.62; Si -3.46 -1.12 6.59; Ni -2.81 0.35 -6.98; C -6.89 -2.28 2.22; Si 6.42 0.61 4.07; Si 5.39 3.50 4.12; Ni -5.67 -1.69 -4.84; Ni 5.77 -1.66 -4.80; Si -5.87 2.92 4.13; Ni -5.65 2.34 -4.79; Ni 0.06 -3.70 -6.89; C 0.98 -2.86 7.21; C -2.09 -2.27 7.19; C -1.08 2.94 7.18; C 3.03 -0.53 7.23; C 1.99 2.36 7.23; Ni 5.79 2.35 -4.79; C -3.12 0.62 7.21; Al 7.23 -1.71 -2.81; C 5.75 -2.86 4.73; C -5.51 -3.43 4.71; Al -7.10 -3.72 -0.82; C -6.53 -0.54 4.71; Al 7.25 2.33 -2.75; Si -2.44 4.10 6.57; Si 4.73 0.05 6.61; Si 3.70 2.92 6.62; Si -4.49 1.77 6.60; Al -4.23 -1.65 -6.89; Al 4.34 -1.67 -6.84; Ni -2.81 -3.67 -6.89; Si -6.88 -2.28 4.09; Si 7.07 4.08 1.62; Ni 2.92 -3.71 -6.88; Al -4.25 2.40 -6.88; Al 4.36 2.39 -6.84; C 6.76 2.34 4.74; Al 7.24 0.34 -4.82; Ni -5.67 0.35 -6.86; Ni 5.78 0.37 -6.77; C 4.05 -3.43 7.24; C -4.13 3.52 7.18; C -5.16 -1.68 7.21; C 5.07 1.78 7.29; Si -0.05 0.05 9.10; Al 1.53 0.35 -8.97; Al -1.38 0.40 -9.04; Ni 0.11 -1.66 -9.01; Si 5.75 -2.86 6.61; Si -5.50 -3.43 6.60; Ni 0.04 2.38 -8.95; Si -6.52 -0.53 6.60; Al 7.21 -3.72 -4.83; Ni -2.80 -1.61 -8.94; C 6.09 -1.11 7.22; Ni 2.98 -1.69 -8.95; Si -1.08 2.95 9.07; Si 0.97 -2.87 9.11; Si -2.08 -2.30 9.09; C -6.18 1.19 7.25; Si 2.99 -0.52 9.12; Si 1.97 2.35 9.12; Si -3.09 0.61 9.11; Ni -5.69 -3.66 -6.89; Ni 2.95 2.35 -8.90; Ni 5.78 -3.69 -6.87; Al -1.38 -3.66 -8.91; Ni -2.88 2.45 -8.99; Al 1.52 -3.71 -8.89; Si 6.77 2.35 6.64; C 1.30 -1.11 9.64; Al 4.38 0.36 -8.79; C -1.74 -0.53 9.69; Al -4.28 0.44 -8.93; C 0.26 1.81 9.76; Al 7.20 -1.66 -6.82; Al 7.22 2.40 -6.83; C -0.72 -3.43 9.69; C -2.77 2.36 9.70; C 3.33 1.23 9.81; Al -4.28 -3.62 -8.88; Si 4.04 -3.42 9.13; Si -4.11 3.53 9.07; Al 4.38 -3.70 -8.89; Si -5.13 -1.71 9.10; Ni -5.69 -1.58 -8.85; Si 5.07 1.76 9.21; Ni 5.80 -1.63 -8.85; C -3.77 -2.85 9.69; C 2.35 4.09 9.75; C 4.39 -1.69 9.77; Ni 5.76 2.40 -8.90; C -4.78 0.04 9.79; Ni -5.74 2.47 -8.93; C -7.20 4.10 7.23; Si 6.10 -1.12 9.09; Ni 0.22 0.30 -11.00; Si -6.16 1.19 9.17; Al -1.33 -1.64 -10.94; Al 1.64 -1.75 -10.95; Ni 3.20 0.33 -10.81; Al 1.48 2.33 -10.96; Al -1.48 2.48 -10.95; Al 7.19 0.41 -8.77; Ni -2.95 0.50 -10.99; Ni 0.10 -3.76 -10.83; C -5.80 2.95 9.66; C 5.43 3.55 9.78; Ni -2.88 -3.54 -10.83; Al -4.26 -1.49 -10.88; C 6.45 0.60 9.86; Ni 2.97 -3.85 -10.81; Al 4.46 -1.73 -10.86; Al 7.18 -3.64 -8.88; Al -4.40 2.54 -10.93; Al 4.36 2.38 -11.01; C -6.85 -2.24 9.74; Ni 5.80 0.40 -10.70; Ni -5.91 0.46 -10.77; Si -7.17 4.12 9.13; Ni -5.74 -3.44 -10.82; Ni 5.79 -3.65 -10.99; Al 7.22 -1.57 -10.87; Al 7.13 2.49 -10.90"}, "run_times": ["relaxations with the learned potential PET-MAD, which propose the guest's sites, 3 runs (128 to 232 atoms): 113 to 898 s each on 16 vCPUs (AMD EPYC, Intel Xeon).", "r²SCAN relaxation, 18 runs (128 to 233 atoms): 128 to 579 s each on 8 vCPUs (AMD EPYC, Intel Xeon).", "r²SCAN single point, with a search for lower electronic states, in the DFT code, 17 runs (128 to 233 atoms): 34 to 201 s each on one H200.", "PBEsol stresses of the perfect crystal, for its lattice, in the DFT code (2 atoms): 5 s on 16 vCPUs (AMD EPYC).", "PBEsol single point, with a search for lower electronic states, in the DFT code (129 atoms): 22 s on one H100.", "PBEsol single point, with a search for lower electronic states, in the DFT code, 7 runs (128 to 233 atoms): 19 to 91 s each on one H200.", "RPBE stresses of the perfect crystal, for its lattice, in the DFT code (2 atoms): 7 s on 16 vCPUs (AMD EPYC).", "RPBE single point, with a search for lower electronic states, in the DFT code, 2 runs (128 to 129 atoms): 21 to 23 s each on one H100.", "r²SCAN single point, with a search for lower electronic states, in the DFT code (232 atoms): 1,038 s on 16 vCPUs (AMD EPYC).", "RPBE single point, with a search for lower electronic states, in the DFT code, 6 runs (232 to 233 atoms): 27 to 86 s each on one H200.", "r²SCAN relaxation, 4 runs (232 to 233 atoms): 558 to 1,967 s each on 16 vCPUs (AMD EPYC).", "r²SCAN relaxation, 5 runs (232 to 233 atoms): 19 to 25 s each on one H200."]}